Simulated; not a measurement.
{"series": "Core levels after adsorption of EtSH on the bare (100) faces of group IV", "what_changes": "the crystal", "about": "These values are gathered from the members' own records, and the series may have further members that aren't given here. A pair of members is compared in the methods that have both. The methods disagree on it if two put it in opposite orders, each by more than any stated margin, and it's otherwise too close to tell if one is within that margin. Signs are counted likewise. A percentage is null where the mean size is within the margin. Agreement between methods doesn't show that they're right.", "quantities": [{"quantity": "S 2p3/2 binding energy from the clean face's vacuum level, in eV", "methods_and_checks": ["Plane-wave PAW DFT in VASP 6.6.1, as the difference of total energies with and without a core hole, corrected on a surface for the hole's periodic images. Each functional takes the same structure, which r²SCAN+rVV10 in our DFT code relaxed, mostly from a learned potential's proposal. Each element's binding energies are tied to one measured line, so the functionals' agreement on their size shows little, and it's their changes between members that test them. The runs have a frozen core, and on our test molecules r²SCAN's 2p shifts of Al, Si, P and S were on average 6 to 7% larger than all-electron PySCF's, by up to 0.6 eV, and some metals' were off by as large a share or more. A small shift whose initial- and final-state parts nearly cancel can be off by a larger one. A member with unlike atoms of an element gives the sort that its note names. Unless the quantity names an element, that atom can be of another element from one member to the next, as the one that binds comes first. Outside metals each face has its own zero, its vacuum level, so a change of binding energy between faces includes that of their potentials, and spectra wouldn't show it as it stands. Members can differ in their site and coverage, and their own records have the known errors."], "members": [{"member": "bare Si(100), with buckled dimers (p(2×2))", "note": "2p3/2 of S in EtSH, bonded to H and C, and to Si of the surface; its sort is unchecked against measurements", "r²SCAN": 169.25, "HSE06": 169.32, "PBEsol": 169.12}, {"member": "bare Si₀.₅Ge₀.₅(100), with buckled dimers (p(2×2))", "note": "2p3/2 of S in EtSH, bonded to H and C, and to Si of the surface; its sort is unchecked against measurements", "r²SCAN": 169.11, "HSE06": 169.16, "PBEsol": 168.96}, {"member": "bare Ge(100), with buckled dimers (p(2×2))", "note": "2p3/2 of S in EtSH, bonded to H and C, and to Ge of the surface; its own record has a doubt; its sort is unchecked against measurements. Its energy was slow to settle, probably as electrons drifted into a level that the hole pulls down, so every functional's value may include some or all of that transfer.", "HSE06": 168.91, "PBEsol": 168.76}]}, {"quantity": "shift from free EtSH's S bonded to H and C, in eV", "methods_and_checks": ["Plane-wave PAW DFT in VASP 6.6.1, as the difference of total energies with and without a core hole, corrected on a surface for the hole's periodic images. Each functional takes the same structure, which r²SCAN+rVV10 in our DFT code relaxed, mostly from a learned potential's proposal. Each element's binding energies are tied to one measured line, so the functionals' agreement on their size shows little, and it's their changes between members that test them. The runs have a frozen core, and on our test molecules r²SCAN's 2p shifts of Al, Si, P and S were on average 6 to 7% larger than all-electron PySCF's, by up to 0.6 eV, and some metals' were off by as large a share or more. A small shift whose initial- and final-state parts nearly cancel can be off by a larger one. A member with unlike atoms of an element gives the sort that its note names. Unless the quantity names an element, that atom can be of another element from one member to the next, as the one that binds comes first. Outside metals each face has its own zero, its vacuum level, so a change of binding energy between faces includes that of their potentials, and spectra wouldn't show it as it stands. Members can differ in their site and coverage, and their own records have the known errors."], "members": [{"member": "bare Si(100), with buckled dimers (p(2×2))", "note": "2p3/2 of S in EtSH, bonded to H and C, and to Si of the surface; counted from free EtSH's S bonded to H and C; its sort is unchecked against measurements", "r²SCAN": 0.07, "HSE06": 0.13, "PBEsol": -0.1}, {"member": "bare Si₀.₅Ge₀.₅(100), with buckled dimers (p(2×2))", "note": "2p3/2 of S in EtSH, bonded to H and C, and to Si of the surface; counted from free EtSH's S bonded to H and C; its sort is unchecked against measurements", "r²SCAN": -0.06, "HSE06": -0.03, "PBEsol": -0.26}, {"member": "bare Ge(100), with buckled dimers (p(2×2))", "note": "2p3/2 of S in EtSH, bonded to H and C, and to Ge of the surface; counted from free EtSH's S bonded to H and C; its own record has a doubt; its sort is unchecked against measurements. Its energy was slow to settle, probably as electrons drifted into a level that the hole pulls down, so every functional's value may include some or all of that transfer.", "HSE06": -0.28, "PBEsol": -0.46}]}, {"quantity": "C 1s binding energy from the clean face's vacuum level, in eV", "methods_and_checks": ["Plane-wave PAW DFT in VASP 6.6.1, as the difference of total energies with and without a core hole, corrected on a surface for the hole's periodic images. Each functional takes the same structure, which r²SCAN+rVV10 in our DFT code relaxed, mostly from a learned potential's proposal. Each element's binding energies are tied to one measured line, so the functionals' agreement on their size shows little, and it's their changes between members that test them. The runs have a frozen core, and on our test molecules r²SCAN's 2p shifts of Al, Si, P and S were on average 6 to 7% larger than all-electron PySCF's, by up to 0.6 eV, and some metals' were off by as large a share or more. A small shift whose initial- and final-state parts nearly cancel can be off by a larger one. A member with unlike atoms of an element gives the sort that its note names. Unless the quantity names an element, that atom can be of another element from one member to the next, as the one that binds comes first. Outside metals each face has its own zero, its vacuum level, so a change of binding energy between faces includes that of their potentials, and spectra wouldn't show it as it stands. Members can differ in their site and coverage, and their own records have the known errors."], "members": [{"member": "bare Si(100), with buckled dimers (p(2×2))", "note": "1s of C in EtSH, bonded to 2 H, C and S; its own record has a doubt; its sort is unchecked against measurements. Its energy was slow to settle, probably as electrons drifted into a level that the hole pulls down, so every functional's value may include some or all of that transfer.", "HSE06": 290.82, "PBEsol": 290.64}, {"member": "bare Si₀.₅Ge₀.₅(100), with buckled dimers (p(2×2))", "note": "1s of C in EtSH, bonded to 2 H, C and S; its own record has a doubt; its sort is unchecked against measurements. Its energy was slow to settle, probably as electrons drifted into a level that the hole pulls down, so every functional's value may include some or all of that transfer.", "HSE06": 290.72}, {"member": "bare Ge(100), with buckled dimers (p(2×2))", "note": "1s of C in EtSH, bonded to 2 H, C and S; its own record has a doubt; its sort is unchecked against measurements. Its energy was slow to settle, probably as electrons drifted into a level that the hole pulls down, so every functional's value may include some or all of that transfer.", "HSE06": 290.58, "PBEsol": 290.45}]}, {"quantity": "shift from free EtSH's C bonded to 2 H, C and S, in eV", "methods_and_checks": ["Plane-wave PAW DFT in VASP 6.6.1, as the difference of total energies with and without a core hole, corrected on a surface for the hole's periodic images. Each functional takes the same structure, which r²SCAN+rVV10 in our DFT code relaxed, mostly from a learned potential's proposal. Each element's binding energies are tied to one measured line, so the functionals' agreement on their size shows little, and it's their changes between members that test them. The runs have a frozen core, and on our test molecules r²SCAN's 2p shifts of Al, Si, P and S were on average 6 to 7% larger than all-electron PySCF's, by up to 0.6 eV, and some metals' were off by as large a share or more. A small shift whose initial- and final-state parts nearly cancel can be off by a larger one. A member with unlike atoms of an element gives the sort that its note names. Unless the quantity names an element, that atom can be of another element from one member to the next, as the one that binds comes first. Outside metals each face has its own zero, its vacuum level, so a change of binding energy between faces includes that of their potentials, and spectra wouldn't show it as it stands. Members can differ in their site and coverage, and their own records have the known errors."], "members": [{"member": "bare Si(100), with buckled dimers (p(2×2))", "note": "1s of C in EtSH, bonded to 2 H, C and S; counted from free EtSH's C bonded to 2 H, C and S; its own record has a doubt; its sort is unchecked against measurements. Its energy was slow to settle, probably as electrons drifted into a level that the hole pulls down, so every functional's value may include some or all of that transfer.", "HSE06": -0.74, "PBEsol": -0.94}, {"member": "bare Si₀.₅Ge₀.₅(100), with buckled dimers (p(2×2))", "note": "1s of C in EtSH, bonded to 2 H, C and S; counted from free EtSH's C bonded to 2 H, C and S; its own record has a doubt; its sort is unchecked against measurements. Its energy was slow to settle, probably as electrons drifted into a level that the hole pulls down, so every functional's value may include some or all of that transfer.", "HSE06": -0.83, "PBEsol": -1.04}, {"member": "bare Ge(100), with buckled dimers (p(2×2))", "note": "1s of C in EtSH, bonded to 2 H, C and S; counted from free EtSH's C bonded to 2 H, C and S; its own record has a doubt; its sort is unchecked against measurements. Its energy was slow to settle, probably as electrons drifted into a level that the hole pulls down, so every functional's value may include some or all of that transfer.", "HSE06": -0.97, "PBEsol": -1.14}]}, {"quantity": "shift from free EtSH's C bonded to 3 H and C, in eV", "methods_and_checks": ["Plane-wave PAW DFT in VASP 6.6.1, as the difference of total energies with and without a core hole, corrected on a surface for the hole's periodic images. Each functional takes the same structure, which r²SCAN+rVV10 in our DFT code relaxed, mostly from a learned potential's proposal. Each element's binding energies are tied to one measured line, so the functionals' agreement on their size shows little, and it's their changes between members that test them. The runs have a frozen core, and on our test molecules r²SCAN's 2p shifts of Al, Si, P and S were on average 6 to 7% larger than all-electron PySCF's, by up to 0.6 eV, and some metals' were off by as large a share or more. A small shift whose initial- and final-state parts nearly cancel can be off by a larger one. A member with unlike atoms of an element gives the sort that its note names. Unless the quantity names an element, that atom can be of another element from one member to the next, as the one that binds comes first. Outside metals each face has its own zero, its vacuum level, so a change of binding energy between faces includes that of their potentials, and spectra wouldn't show it as it stands. Members can differ in their site and coverage, and their own records have the known errors."], "members": [{"member": "bare Si(100), with buckled dimers (p(2×2))", "note": "1s of C in EtSH, bonded to 3 H and C; counted from free EtSH's C bonded to 3 H and C; its sort is unchecked against measurements", "r²SCAN": -0.4, "HSE06": -0.4, "PBEsol": -0.51}, {"member": "bare Si₀.₅Ge₀.₅(100), with buckled dimers (p(2×2))", "note": "1s of C in EtSH, bonded to 3 H and C; counted from free EtSH's C bonded to 3 H and C; its sort is unchecked against measurements", "r²SCAN": -0.48, "HSE06": -0.5, "PBEsol": -0.6}, {"member": "bare Ge(100), with buckled dimers (p(2×2))", "note": "1s of C in EtSH, bonded to 3 H and C; counted from free EtSH's C bonded to 3 H and C; its sort is unchecked against measurements", "r²SCAN": -0.65, "HSE06": -0.68, "PBEsol": -0.75}], "agreement": {"margin": 0.1, "all methods": {"on_each_member's_sign": {"agree": 3, "disagree": 0}, "on_each_pair's_order": {"agree": 2, "disagree": 0}}, "HSE06 against r²SCAN": {"on_each_member's_sign": {"agree": 3, "disagree": 0}, "on_each_pair's_order": {"agree": 2, "disagree": 0}, "mean_difference": -0.0167, "mean_absolute_difference_as_percent_of_the_mean_size": 3.3, "mean_absolute_difference_in_changes_between_members_as_percent_of_their_mean_size": 12.0}, "PBEsol against r²SCAN": {"on_each_member's_sign": {"agree": 3, "disagree": 0}, "on_each_pair's_order": {"agree": 2, "disagree": 0}, "mean_difference": -0.11, "mean_absolute_difference_as_percent_of_the_mean_size": 21.6, "mean_absolute_difference_in_changes_between_members_as_percent_of_their_mean_size": 8.0}}}, {"quantity": "shift from the substrate's own line, of a surface atom that the species has changed, in eV", "methods_and_checks": ["Plane-wave PAW DFT in VASP 6.6.1, as the difference of total energies with and without a core hole, corrected on a surface for the hole's periodic images. Each functional takes the same structure, which r²SCAN+rVV10 in our DFT code relaxed, mostly from a learned potential's proposal. Each element's binding energies are tied to one measured line, so the functionals' agreement on their size shows little, and it's their changes between members that test them. The runs have a frozen core, and on our test molecules r²SCAN's 2p shifts of Al, Si, P and S were on average 6 to 7% larger than all-electron PySCF's, by up to 0.6 eV, and some metals' were off by as large a share or more. A small shift whose initial- and final-state parts nearly cancel can be off by a larger one. A member with unlike atoms of an element gives the sort that its note names. Unless the quantity names an element, that atom can be of another element from one member to the next, as the one that binds comes first. Outside metals each face has its own zero, its vacuum level, so a change of binding energy between faces includes that of their potentials, and spectra wouldn't show it as it stands. Members can differ in their site and coverage, and their own records have the known errors."], "members": [{"member": "bare Si(100), with buckled dimers (p(2×2))", "note": "2p3/2 of surface Si bonded to 3 Si, and to S of the species; its sort is unchecked against measurements", "r²SCAN": 0.61, "HSE06": 0.66, "PBEsol": 0.58}, {"member": "bare Si₀.₅Ge₀.₅(100), with buckled dimers (p(2×2))", "note": "2p3/2 of surface Si bonded to 2 Si and Ge, and to S of the species; its sort is unchecked against measurements", "r²SCAN": 0.48, "HSE06": 0.53, "PBEsol": 0.45}, {"member": "bare Ge(100), with buckled dimers (p(2×2))", "note": "3d5/2 of surface Ge bonded to 3 Ge, and to S of the species; its sort is unchecked against measurements", "r²SCAN": 0.31, "HSE06": 0.36, "PBEsol": 0.28}], "agreement": {"margin": 0.1, "all methods": {"on_each_member's_sign": {"agree": 3, "disagree": 0}, "on_each_pair's_order": {"agree": 3, "disagree": 0}}, "HSE06 against r²SCAN": {"on_each_member's_sign": {"agree": 3, "disagree": 0}, "on_each_pair's_order": {"agree": 3, "disagree": 0}, "mean_difference": 0.05, "mean_absolute_difference_as_percent_of_the_mean_size": 10.7, "mean_absolute_difference_in_changes_between_members_as_percent_of_their_mean_size": 0.0}, "PBEsol against r²SCAN": {"on_each_member's_sign": {"agree": 3, "disagree": 0}, "on_each_pair's_order": {"agree": 3, "disagree": 0}, "mean_difference": -0.03, "mean_absolute_difference_as_percent_of_the_mean_size": 6.4, "mean_absolute_difference_in_changes_between_members_as_percent_of_their_mean_size": 0.0}}}]}